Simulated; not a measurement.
{"formula": "LaCr4Am3O12", "space_group": "Pm", "property": "band gap", "method": {"name": "HSE06, without phonons or spin–orbit coupling", "program": "our DFT code", "known_error": "We have no test on such magnets, and in our tests on four magnetic dioxides of actinides HSE06 missed the measured gap by 0.3 eV on average."}, "notes": ["With americium this gap may depend on the code: in our one test, of its diiodide, VASP's was 0.4 eV narrower than our DFT code's.", "HSE06 can hold up moments and open a false gap in a compound that is really a metal, as many with one d electron or a mixed valence are.", "Excitations within a partly filled d shell can absorb light far below this gap.", "Spin–orbit coupling, which is left out, splits a partly filled f shell, and may change this gap markedly.", "Coordinates of k are in the reciprocal axes of the conventional cell.", "The remaining notes are on the crystal's structure and ground state.", "Nearly all the compounds of Am from which the hull is built are copies of like elements' compounds, so a missing competing phase is likelier than usual.", "A partly filled 5f shell has several states in r²SCAN, and a calculation can end in one that is up to 0.1 eV per atom above the lowest, with another gap and another ranking of the magnetic orders. In our tests against measurement, r²SCAN bound trivalent americium too weakly, by about 0.8 eV for each Am atom, and tetravalent by 0.4. So it can make americium divalent where it really isn't.", "The ground state's moments on americium are the spins alone, without the orbital moments that spin–orbit coupling brings. In trivalent americium, the usual kind, the orbital moment cancels the spin, so americium may really have no moment.", "r²SCAN puts the filled 5f levels of americium too high and the empty ones too low, so the real gap may be much wider than r²SCAN's, as it was by 1.5 to 2 eV in our tests of three dioxides.", "r²SCAN+U can choose the wrong magnetic order, or give one to a crystal that really has none."], "values": {"band_gap_eV": 2.81, "gap_type": "direct", "valence_top_at": "zone-boundary point k = (0.5, 0, −0.5)", "conduction_bottom_at": "zone-boundary point k = (0.5, 0, −0.5)", "least_direct_gap_eV": 2.81, "band_gap_with_spin_orbit_eV": null, "sizes_of_the_largest_moments_within_atomic_spheres_μB": {"Am": 5.47, "Cr": 2.4}}, "structure": {"cell": {"a": 5.433, "b": 7.762, "c": 5.468, "beta": 90.22}, "sites": [["La", "1a", 0.0063, 0, 0.0128], ["Cr", "2c", 0.0106, 0.2515, 0.5459], ["Cr", "2c", 0.5108, 0.2516, 0.0449], ["Am", "1a", 0.5128, 0, 0.5095], ["Am", "1b", 0.0123, 0.5, 0.0813], ["Am", "1b", 0.5085, 0.5, 0.5796], ["O", "1a", 0.081, 0, 0.5566], ["O", "1a", 0.4514, 0, 0.0603], ["O", "1b", 0.5811, 0.5, 0.0274], ["O", "1b", 0.941, 0.5, 0.5306], ["O", "2c", 0.2102, 0.2872, 0.8458], ["O", "2c", 0.3117, 0.2833, 0.3462], ["O", "2c", 0.7081, 0.2166, 0.7427], ["O", "2c", 0.8095, 0.2216, 0.2473]], "relaxed_in": "r²SCAN+U (U = 1 eV on Cr)", "starting_structure": "a guess, made by putting other elements into another crystal's structure, with its cell estimated from like compounds, by learned potentials and a fit to DFT's volumes"}, "ground_state": {"method": "r²SCAN+U", "program": "our DFT code", "energy_above_hull_meV_per_atom": 3, "band_gap_eV": 0.36, "band_gap_with_spin_orbit_eV": 0.27, "magnetic_order": "ferrimagnetic"}, "notes_on_the_results": {"notes": ["Both edges belong to the majority spin.", "HSE06 with spin–orbit coupling isn't set up here for magnets. The change that the coupling makes in r²SCAN+U would leave a gap of 2.72 eV, but what it does to this partly filled shell there needn't hold in HSE06."]}, "run_times": {"this_property": ["Our DFT code, HSE06 single point with band energies, 2 runs (20 atoms, 32 k-points, bands at 1 k-point, spin-polarised): 9.3 to 10 min each on 16 vCPUs (Intel Xeon).", "Our DFT code, PBEsol+U single point, 2 runs (20 atoms, 12 k-points, spin-polarised): 22 to 28 s each on 4 vCPUs (Intel Xeon).", "Our DFT code, PBEsol+U search for the lowest filling of the orbitals (20 atoms, 12 k-points, spin-polarised, light settings): 89 s on 4 vCPUs (Intel Xeon).", "Together these used 5.3 vCPU-hours."]}}